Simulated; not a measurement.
{"formula": "SrGaSb", "space_group": "Pnma", "property": "orbital make-up of the electronic states", "method": {"name": "r²SCAN+rVV10, with Löwdin's projections of the states", "program": "our DFT code", "known_error": "In our tests on 61 crystals, our DFT code and VASP agreed within 0.05 eV on a centre and 1 point on a share nine times in ten, but another choice of orbitals often changes a share by 10 to 60% of itself, and typically moves a centre by 0.1 eV, or by 0.3 for an early metal's d and 0.7 for a metal's p."}, "notes": ["Our DFT code projects the states on free atoms' orbitals, made orthogonal by Löwdin's method, and our own script averages over energy, so counts and shares are approximate.", "A shell's centre is the mean energy of the middle 80% of its filled states, over all its element's atoms, and its marks are the means around their 10% and 90% points. Its count includes its share of the bonds, so a formally empty shell has one too.", "Energies are from the Fermi level, and states are counted down to −17 eV. A shell may have gaps between its marks, so its centre is a mean and needn't be a level. Weight in a distant band can pull a mark far out, and the centre too.", "Densities of states are of both spins, and are converged to about 5%, except beside narrow peaks and in dips. Those at the Fermi level are averaged over about 0.1 eV, so beside a steep edge they take in its tail.", "The rest of the states lies in shells that aren't named, such as most elements' outer s, or in no orbital, as between the atoms. Most metals' empty p shells aren't projected on, so their neighbours' counts and shares take in part of that weight.", "The empty d shell of Sr is projected on for the shares, and not for the counts.", "The d shell of Sr is wide enough to take in part of the neighbours' states, so its weight at the Fermi level can be too high.", "These states are calculated without spin–orbit coupling, which would split Sb 5p."], "values": {"filled_shells": {"Ga 4s": {"electrons_per_atom": 1.3, "centre_eV": -6.55, "lower_mark_eV": -9.9, "upper_mark_eV": -2.3}, "Ga 4p": {"electrons_per_atom": 2.1, "centre_eV": null, "lower_mark_eV": null, "upper_mark_eV": -1.3}, "Sb 5s": {"electrons_per_atom": 1.6, "centre_eV": -9.29, "lower_mark_eV": -10.2, "upper_mark_eV": -5.9}, "Sb 5p": {"electrons_per_atom": 4.3, "centre_eV": -2.2, "lower_mark_eV": -4.5, "upper_mark_eV": -1.1}}, "states_at_the_fermi_level_per_eV_per_atom": 0.056, "mean_states_per_eV_per_atom_in_ranges_from_the_fermi_level": {"−1.5 to 0 eV": 0.3, "−0.3 to 0 eV": 0.092, "0 to 0.3 eV": 0.086, "0 to 1.5 eV": 0.4}, "shares_at_the_fermi_level_percent": {"Ga 4p": 29, "Sb 5p": 27, "Ga 4s": 25, "Sr 4d": 12, "Sb 5s": 1, "the rest": 7}, "states_at_the_fermi_level_per_eV_per_atom_of_its_element": {"Sr 4d": 0.021, "Ga 4s": 0.042, "Ga 4p": 0.048, "Sb 5s": 0.001, "Sb 5p": 0.045}}, "structure": {"cell": {"a": 8.164, "b": 4.831, "c": 9.177}, "sites": [["Sr", "4c", 0.1118, 0.25, 0.1738], ["Ga", "4c", 0.4934, 0.25, 0.9386], ["Sb", "4c", 0.1699, 0.25, 0.8211]], "relaxed_in": "r²SCAN+rVV10", "starting_structure": "a calculated one from the Alexandria database"}, "ground_state": {"method": "r²SCAN+rVV10", "program": "our DFT code", "energy_above_hull_meV_per_atom": 55, "magnetic_order": "none"}, "notes_on_the_results": {"notes": ["Part of Ga 4p lies far down, among the s bands, which pull its lower mark down to −8.7 eV, and can pull its centre too, which comes out at −3.63 eV, so neither is given as a value.", "Within 1.5 eV of the Fermi level the density of states, per eV and atom and averaged over about 0.1 eV, is highest (0.93) at the lower end of that range. Within 1.5 eV of the Fermi level it is lowest (0.043) at +0.05 eV."]}, "run_times": {"this_property": ["Our DFT code, r²SCAN+rVV10 single point with density of states, 2 runs (12 atoms, 160 k-points, 784-point k-mesh for the density of states): 33 to 35 s each on 16 vCPUs (AMD EPYC).", "Of these, the runs added for the analysis of the shells (methods run: r²SCAN+rVV10) used 9.3 vCPU-minutes.", "Of these, the runs added for the analysis of the Fermi level (methods run: r²SCAN+rVV10) used 8.8 vCPU-minutes.", "A calculation may also rest on runs that weren't added for it."]}}